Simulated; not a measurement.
{"formula": "Mg5Pd10Si16", "space_group": "F-43m", "property": "surface energy and work function", "of": {"face": "(1 0 0)", "terminations": ["2 Pd, with 2 Mg at 0.33 Å beneath it as cut", "2 Si, with 2 Si at 0.34 Å and MgPd4 at 0.90 Å beneath it as cut"]}, "method": {"name": "r²SCAN on a slab", "program": "dft", "known_error": "In our r²SCAN tests, work functions were 0.2 eV too low on average and up to 0.7 (37 faces of 16 crystals), and five elements' mean surface energies within 21% of measurement; compounds' are untested."}, "notes": ["The surface stress is rough: in our test on one face of a metal, it went from 0.8 to 1.9 N/m with the mesh and the thickness.", "The slab's two sides differ, so its energy and stress are their means, and any pair of numbers is in the order of the terminations.", "The slab is bare and stoichiometric. A learned potential (PET-OMat) chose its cut and starting positions, from which r²SCAN relaxed it, with its middle held. A reconstruction may have been missed, and no other thickness was tried."], "values": {"mean_surface_energy_J_per_m2": 1.24, "work_function_eV": [4.48, 4.77], "mean_tensile_surface_stress_averaged_over_directions_N_per_m": 1.8, "outer_atoms_move_out_from_slab_middle_A": [{"Pd": -0.07}, {"Si": 0.06}]}, "structure": {"cell": {"a": 12.579}, "sites": [["Mg", "4a", 0, 0, 0], ["Mg", "16e", 0.3464, 0.3464, 0.3464], ["Pd", "16e", 0.1271, 0.1271, 0.1271], ["Pd", "24f", 0.2637, 0, 0], ["Si", "16e", 0.5717, 0.5717, 0.5717], ["Si", "48h", 0.1838, 0.1838, 0.955]], "relaxed_in": "r²SCAN", "starting_structure": "a measured one from the Crystallography Open Database", "slab": {"atoms": 62, "thickness_A": 12.6, "surface_cell": {"a": 8.89, "b": 8.89, "gamma": 90.0}}}, "ground_state": {"method": "r²SCAN", "program": "dft", "energy_above_hull_meV_per_atom": 3, "magnetic_order": "none"}, "notes_on_the_results": {"notes": ["The cut breaks 10.1 Pd–Si (2.39 to 2.58 Å), 8.8 Mg–Pd (2.77 to 3.32 Å), 7.6 Mg–Si (3.19 Å), 5.1 Pd–Pd (2.84 Å) and 5.1 Si–Si (2.47 Å) bonds per nm², besides 10.1 Mg–Si (3.25 to 3.32 Å) contacts, for the two new faces together.", "Another cut of this face gives 1.49 J/m²."]}, "run_times": {"this_property": ["The learned potential PET-OMat, first guess at the structure, which DFT may not use (31 atoms): 7 s on 4 vCPUs (Intel Xeon).", "The learned potential PET-OMat, screening and relaxations of candidate slabs, 4 runs: from 49 s (at most 112 atoms, 1 face) to 4.6 min (at most 200 atoms, 4 faces) on 16 vCPUs, summing to 9.2 min.", "r²SCAN relaxation in a fixed cell, 5 runs (cell with vacuum): from 60 s (62 atoms, 25 k-points, 6 steps) to 4.8 min (93 atoms, 15 k-points, 6 steps) on 16 vCPUs, summing to 13 min.", "r²SCAN single point, 4 runs: from 3.3 min (62 atoms, 49 k-points, cell with vacuum) to 11 min (31 atoms, 539 k-points) on 4 vCPUs (Intel Xeon), summing to 27 min.", "r²SCAN single point, 4 runs (cell with vacuum): from 54 s (62 atoms, 49 k-points) to 4.3 min (93 atoms, 35 k-points) on 16 vCPUs (Intel Xeon), summing to 11 min.", "Together these used 11 vCPU-hours.", "These runs were for 5 cuts of its faces together."]}}